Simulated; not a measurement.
{"formula": "La3AgSiS7", "space_group": "P6_3", "property": "surface energy and band edges", "of": {"face": "(0 0 0 1)", "terminations": ["La3S3, with Ag at 0.18 Å beneath it as cut", "Si, with 4 S at 0.82 Å beneath it as cut"]}, "method": {"name": "r²SCAN on a slab", "program": "dft"}, "notes": ["The cut breaks 12.6 La–S (2.97 to 3.15 Å), 1.0 Ag–Ag (2.91 Å) and 1.0 Si–S (2.10 Å) bonds per nm², for the two new faces together.", "The Ag–Ag pairs were taken for bonds by their distances alone. Here those atoms are at most weakly bonded to each other, so those pairs are better read as contacts.", "The slab's two sides differ, so its energy and stress are their means, and any pair of numbers is in the order of the terminations.", "The slab is bare and stoichiometric. A learned potential (PET-OMat) chose its cut.", "The remaining notes are on the crystal's structure and ground state.", "r²SCAN puts Cu's and Ag's filled d levels too high, so such a compound's gap is typically 0.6 to 1.1 eV too narrow, and can close."], "caution": "Some of these results are doubtful; see the notes after them.", "values": {"mean_surface_energy_J_per_m2": null, "ionisation_energy_eV": null, "electron_affinity_eV": null}, "structure": {"cell": {"a": 10.497, "c": 5.817}, "sites": [["Ag", "2a", 0, 0, 0], ["La", "6c", 0.121, 0.3596, 0.0363], ["Si", "2b", "1/3", "2/3", 0.6251], ["S", "2b", "1/3", "2/3", 0.2638], ["S", "6c", 0.0868, 0.2637, 0.5243], ["S", "6c", 0.1194, 0.5935, 0.7659]], "relaxed_in": "r²SCAN", "starting_structure": "a measured one from the Crystallography Open Database", "slab": {"atoms": 72, "thickness_A": 17.5, "surface_cell": {"a": 10.5, "b": 10.5, "gamma": 120.0}}}, "ground_state": {"method": "r²SCAN", "program": "dft", "energy_above_hull_meV_per_atom": 0, "magnetic_order": "none"}, "notes_on_the_results": {"notes": ["As cut, the slab has an electric field inside, from a polar cut or from charge that passes between its sides, and it wasn't relaxed. Another termination of this face needn't have one. Such a field tilts a slab's levels, and makes its energy depend on its thickness. So its figures are unreliable, and none is given as a value."], "on_the_method": {"known_error": "None applies, since it gives no value."}}, "run_times": {"this_property": ["The learned potential PET-OMat, first guess at the structure, which DFT may not use (24 atoms): 8 s on 4 vCPUs (Intel Xeon).", "The learned potential PET-OMat, screening and relaxations of candidate slabs, 4 runs (at most 128 atoms): from 48 s (1 face) to 4.6 min (13 faces) on 16 vCPUs, summing to 8.3 min.", "r²SCAN relaxation in a fixed cell, 10 runs (cell with vacuum): from 36 s (48 atoms, 3 k-points, 6 steps) to 4.6 min (120 atoms, 4 k-points, 9 steps) on 16 vCPUs (AMD EPYC), summing to 15 min.", "r²SCAN single point, 24 runs: from 16 s (48 atoms, 3 k-points, cell with vacuum) to 12 min (120 atoms, 30 k-points, cell with vacuum) on 16 vCPUs (AMD EPYC), summing to 34 min.", "r²SCAN single point, 4 runs (24 atoms): from 16 s (20 k-points) to 49 s (40 k-points) on 4 vCPUs (AMD EPYC), summing to 2.2 min.", "r²SCAN single point with band energies, 5 runs (cell with vacuum): from 2.3 min (72 atoms, 8 k-points, bands at 13 k-points) to 9.2 min (120 atoms, 4 k-points, bands at 14 k-points) on 16 vCPUs (AMD EPYC), summing to 19 min.", "r²SCAN single point with band energies, 2 runs (24 atoms, bands at 1 k-point): 15 s (16 k-points) and 23 s (36 k-points) on 4 vCPUs (AMD EPYC).", "HSE06 single point with band energies (24 atoms, 36 k-points, bands at 2 k-points): 53 s on 32 vCPUs (Intel Xeon).", "HSE06 single point, 5 runs (cell with vacuum): from 12 min (48 atoms, 3 k-points) to 49 min (72 atoms, 2 k-points) on 16 vCPUs (AMD EPYC), summing to 2.7 h.", "Together these used 65 vCPU-hours.", "These runs were for 8 cuts of its faces together."]}}